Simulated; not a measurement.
{"material": "amorphous Fe₆₆B₁₈Hf₁₆", "nominal_atomic_percent": {"B": 18.0, "Fe": 66.0, "Hf": 16.0}, "how_its_cells_were_made": "The learned potential PET-OMat-S 1.0 cooled 4 melts of about 100 atoms (starting temperature 3600 to 3800 K) at 100 to 110 K/ps, with its pressure corrected to DFT's, to 45% of their starting temperature, and then to 300 K in a few ps. VASP, in r²SCAN at one k-point, with collinear spin from a ferromagnetic start, then relaxed each glass's atoms and volume at 0 K. So fast a quench leaves more disorder than a real glass has, and the composition may really crystallise or unmix.", "cell": "Number 2 of 4. One cell's values scatter about the glass's.", "atoms_in_the_cell": {"B": 18, "Fe": 66, "Hf": 16}, "structure": {"method": "A learned potential's quench, relaxed in r²SCAN by VASP.", "cubic_cell_side_angstrom": 10.668, "positions_angstrom": {"B": [[4.19, 5.43, 8.13], [4.68, 8.86, 5.79], [7.05, 9.86, 0.1], [8.48, 8.2, 2.89], [4.12, 4.43, 9.64], [1.03, 7.03, 7.71], [10.65, 4.39, 6.02], [1.86, 1.9, 10.49], [5.23, 4.07, 8.21], [3.03, 1.87, 6.6], [0.35, 9.89, 7.14], [6.07, 6.27, 1.38], [10.57, 8.25, 7.2], [0.83, 6.65, 1.19], [8.57, 3.94, 0.28], [9.16, 7.92, 6.02], [9.6, 3.06, 9.77], [6.06, 1.78, 9.95]], "Fe": [[1.26, 6.92, 3.61], [1.01, 3.23, 9.13], [5.57, 5.76, 3.3], [5.0, 6.29, 10.1], [0.21, 5.13, 7.97], [4.04, 7.03, 4.66], [10.33, 5.11, 4.1], [6.26, 9.95, 6.72], [5.8, 2.08, 5.14], [9.5, 2.92, 5.0], [6.17, 10.17, 4.37], [1.29, 0.34, 1.16], [7.19, 0.26, 8.83], [4.05, 9.7, 7.89], [4.47, 0.96, 3.42], [8.12, 10.12, 2.37], [8.37, 9.46, 4.65], [9.96, 10.08, 0.62], [10.64, 9.11, 4.93], [4.06, 9.26, 3.74], [10.58, 0.78, 5.95], [8.73, 5.31, 6.36], [8.6, 7.11, 7.87], [1.57, 8.62, 0.54], [6.25, 3.83, 10.03], [6.41, 7.96, 2.99], [7.43, 6.2, 10.37], [1.76, 9.42, 3.13], [5.13, 3.37, 3.3], [3.57, 10.15, 1.41], [7.1, 3.64, 6.99], [10.42, 8.43, 2.22], [8.71, 4.86, 8.92], [8.81, 9.55, 7.18], [3.14, 4.89, 3.54], [2.7, 0.15, 9.83], [8.92, 6.96, 4.3], [5.67, 8.25, 0.67], [5.18, 10.62, 10.22], [3.35, 2.83, 4.94], [8.7, 9.33, 9.48], [0.05, 6.62, 5.93], [1.64, 8.85, 8.66], [9.66, 3.07, 7.45], [8.03, 8.28, 0.89], [2.41, 3.95, 0.22], [10.53, 4.83, 0.03], [9.36, 3.4, 2.45], [4.03, 0.21, 5.72], [2.05, 0.43, 7.5], [3.96, 2.35, 10.07], [3.72, 8.51, 9.97], [7.21, 1.69, 3.19], [1.2, 2.74, 6.58], [5.92, 10.33, 1.89], [0.16, 2.49, 0.8], [3.13, 3.51, 7.96], [6.94, 4.14, 1.68], [1.98, 0.74, 4.61], [7.81, 2.5, 8.85], [4.56, 4.49, 1.16], [5.4, 1.97, 1.31], [1.1, 4.8, 2.08], [1.02, 3.18, 4.2], [4.32, 7.31, 7.35], [6.52, 5.78, 8.01]], "Hf": [[8.11, 1.51, 0.62], [5.15, 1.7, 7.7], [2.22, 8.63, 6.01], [6.37, 8.36, 8.84], [2.32, 6.17, 9.54], [10.17, 0.81, 3.18], [10.21, 7.32, 9.89], [3.52, 7.08, 1.84], [4.98, 4.69, 5.87], [6.7, 7.38, 5.69], [7.54, 4.36, 4.23], [2.67, 2.35, 2.19], [8.0, 1.2, 6.21], [8.99, 6.0, 1.87], [2.21, 5.4, 6.16], [10.34, 0.83, 8.91]]}}, "density": {"method": "The volume that VASP's r²SCAN gave after the learned potential's quench.", "known_error": "Against 31 measured amorphous metals it was 3% high on average, and its root-mean-square error in a change was 9%.", "g_per_cm3": 9.21}}